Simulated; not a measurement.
{"formula": "SrRhIrP2", "space_group": "I-4m2", "property": "optical response and colour of a metal", "method": {"name": "r²SCAN", "program": "dft", "known_error": "In our tests on 21 metals, its reflectance near 633 nm missed the measured one by 4 percentage points in the median, but by 19 to 28 in copper, TiN and AuAl₂, and in an earlier test by 38 in VN."}, "notes": ["The spectrum is that of independent particles, without local fields or spin–orbit coupling. The free electrons' damping isn't calculated, but taken as 0.1 eV. The transitions between bands are smeared by 0.1 eV, and their lifetimes, which would smooth peaks and dips, are left out.", "A reflectance is a flat surface's at normal incidence, and the colour is that of its mirror reflection in daylight. They and ε are means over polarisations. The film is free-standing and has that mean ε, and the sunlight is AM1.5G. The sphere is far smaller than the wavelength, and a value for a range is a mean over photon energy. The dip is the lowest clear local minimum from 390 to 750 nm, and its place is only rough.", "The lowest plasmon is taken as the first energy at which ε₁ rises through zero with an ε₂ under 2, or under 5 if that zero is sharp. The strongest peak of energy loss can lie far higher. Over 8 eV ε₁ often grazes zero, so the plasmon can be many eV wide, and another zero could have counted. Its energy hasn't been tested against measurement."], "values": {"unscreened_plasma_energy_of_free_electrons_eV": 4.41, "polarisation_of_plasmon_and_onset": "none, as they are those of the mean ε", "lowest_plasmon_eV": 17.83, "interband_onset_eV": null, "reflectance_percent": {"450 nm": 35, "550 nm": 37, "633 nm": 42, "650 nm": 42}, "permittivity_at_633_nm": {"ε1": 2.4, "ε2": 11}, "dip_in_reflectance": {"wavelength_nm": 520, "reflectance_percent": 34}, "interband_ε2": {"0.5 eV": 18, "0.75 eV": 14, "1 eV": 14, "1.25 eV": 17, "1.5 eV": 15, "2 eV": 10, "3 eV": 9.2, "5 eV": 7.2}, "colour_CIELAB": {"L*": 68, "a*": 5, "b*": 4, "C*": 7}, "sunlight_absorbed_by_an_opaque_piece_percent": 52, "daylight_through_a_10_nm_film_percent": 42, "width_of_hyperbolic_range_eV": 0.0, "absorption_of_a_small_sphere_in_water_um2_per_um3": {"400 to 700 nm": 18, "700 to 1350 nm": 9.5}, "mean_interband_ε2_from_800_to_2500_nm": 15}, "structure": {"cell": {"a": 3.928, "c": 12.031}, "sites": [["Sr", "2a", 0, 0, 0], ["Rh", "2c", 0, 0.5, 0.25], ["Ir", "2d", 0, 0.5, 0.75], ["P", "4e", 0, 0, 0.3576]], "relaxed_in": "r²SCAN", "starting_structure": "a calculated one from the Alexandria database"}, "ground_state": {"method": "r²SCAN", "program": "dft", "energy_above_hull_meV_per_atom": 71, "magnetic_order": "none"}, "notes_on_the_results": {"notes": ["The mean ε₁ first rises through zero at 1.12 eV, but with an ε₂ of 16 that is too damped to count as a plasmon. The lowest zero that is sharp, or has little loss, is the plasmon at 17.83 eV.", "Up to 8 eV, the mean ε₂ of the transitions between bands has local peaks of 18 at 1.3 eV and 11 at 3.4 eV. It is already over 1 at 0.3 eV, the lowest energy that is looked at, so no onset is given. A clear window, in which it stays under 1 just above the plasmon, is looked for only where the plasmon lies under 5 eV.", "At 633 nm, by axis, ε is 4.6 + 12i across c and −1.9 + 7.0i along c. Depending on the polarisation, it reflects 41% across c and 43% along c, a contrast of 3 points by the unrounded values.", "Between 0.5 and 5 eV, a small sphere of it in water absorbs with its most prominent peak at 2.24 eV, where its cross-section for each volume is 23 μm² per μm³ and ε is −0.85 + 4.5i for the polarisation that absorbs most. By 5 eV that cross-section has risen further, to 51. The sphere's plasmon needs ε₁ near −3.5 and a small ε₂.", "From 4.17 eV to 5.94 eV, ε₁ is negative for one polarisation and positive for another, and that is the widest of several such stretches. But to count as hyperbolic it has to be larger in size than ε₂ in both, and no such range is 0.05 eV wide. Within that stretch it comes nearest at 5.40 eV, where ε is −2.4 + 5.4i across c and 5.8 + 7.3i along c."]}, "run_times": {"this_property": ["r²SCAN single point with independent-particle optics (5 atoms, 800 k-points, 400-point k-mesh for the optics, 71 bands, k·p interpolation between the k-points): 48 s on 4 vCPUs (Intel Xeon)."]}}